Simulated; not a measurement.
{"formula": "ScI3", "space_group": "R-3", "property": "phonon spectrum", "method": {"name": "harmonic phonons by finite displacements in r²SCAN+rVV10", "program": "The DFT code for the forces and phonopy 4.13 for the interpolation, with our own scripts for the force constants and sums", "known_error": "In our tests of r²SCAN on insulators without moments, the highest optical frequency at Γ, without any longitudinal shift, was typically 1.3% from the measured one (91 crystals) and the entropy at 298 K 1.2% (62), with nine in ten within about 6 and 4%, but one soft polar mode was 30% too low."}, "notes": ["The force constants are from frozen waves at 4 distinct wavevectors, on a superlattice that is at least 14 Å across.", "The LO–TO splitting is from Born charges and ε∞ found by perturbation theory with r²SCAN.", "The optical frequencies at Γ are without the shift of the longitudinal modes.", "The sums over the modes are given whether or not the crystal survives to each temperature, and leave out anharmonicity and thermal expansion.", "An instability between the calculated wavevectors could be missed, as could a weak one to a uniform strain.", "The Debye temperature is that of a Debye spectrum with the same mean frequency, and can lie far from the usual one, which rests on the sound waves.", "The dispersion's lines are in the reciprocal axes of the conventional cell, and run from Γ up to the wave that doubles the primitive cell. A point with * is interpolated, which is least sure for the lowest branches, and can make a real mode imaginary. At ζ = 0 the longitudinal modes have their shift for that direction.", "Wavevectors q are in the reciprocal axes of the conventional cell.", "The values leave out spin–orbit coupling.", "The remaining notes are on the crystal's structure and ground state.", "The gap of a halide in r²SCAN+rVV10 is typically 25 to 35% too narrow, by our tests.", "With spin–orbit coupling a gap in r²SCAN+rVV10 is usually too narrow, so it needn't be nearer the real one than the gap without."], "values": {"has_imaginary_modes": false, "highest_frequency_cm-1": 274, "optical_frequencies_at_gamma_cm-1": [46, 46, 56, 66, 71, 71, 74, 88, 88, 93, 93, 102, 102, 123, 125, 166, 184, 184, 223, 223, 256], "highest_longitudinal_frequency_at_gamma_cm-1": 274, "frequencies_at_zone_boundary_cm-1": {"q = (0, 0, 3/2)": [19, 19, 38, 47, 47, 53, 64, 68, 68, 73, 87, 87, 93, 93, 103, 103, 119, 125, 166, 183, 183, 224, 224, 274], "q = (1/2, 0, 1/2)": [29, 36, 38, 49, 53, 54, 60, 60, 68, 71, 78, 88, 94, 97, 104, 106, 121, 124, 164, 190, 209, 227, 244, 247], "q = (0, 1/2, 1)": [29, 38, 40, 50, 55, 58, 60, 64, 66, 68, 74, 85, 94, 97, 106, 106, 120, 123, 164, 191, 203, 231, 242, 248]}, "dispersion_cm-1": {"(ζ, 0, 0)": {"ζ = 0": [0, 0, 0, 46, 46, 56, 66, 71, 73, 74, 88, 88, 93, 93, 102, 104, 123, 125, 166, 184, 223, 223, 244, 256], "ζ = 3/8*": [25, 27, 44, 47, 53, 56, 57, 59, 70, 73, 77, 87, 94, 96, 104, 106, 122, 124, 164, 190, 210, 229, 245, 247], "ζ = 3/4*": [27, 30, 40, 47, 49, 52, 59, 62, 72, 74, 81, 87, 93, 96, 103, 105, 120, 125, 164, 188, 201, 228, 233, 258], "ζ = 9/8*": [19, 25, 32, 46, 48, 53, 64, 67, 70, 74, 85, 87, 93, 95, 102, 104, 120, 125, 165, 185, 191, 224, 226, 269], "ζ = 3/2": [29, 38, 40, 50, 55, 58, 60, 64, 66, 68, 74, 85, 94, 97, 106, 106, 120, 123, 164, 191, 203, 231, 242, 248]}, "(ζ, ζ, 0)": {"ζ = 0": [0, 0, 0, 46, 46, 56, 66, 71, 73, 74, 88, 88, 93, 93, 102, 104, 123, 125, 166, 184, 223, 223, 244, 256], "ζ = 1/6*": [19, 24, 39, 47, 48, 55, 59, 61, 71, 76, 80, 85, 92, 97, 103, 107, 122, 125, 165, 190, 211, 228, 244, 251], "ζ = 1/4*": [30, 34, 45, 48, 48, 56, 56, 63, 64, 77, 78, 82, 90, 101, 104, 109, 122, 124, 168, 192, 201, 231, 238, 254], "ζ = 1/3*": [37, 38, 45, 49, 51, 53, 55, 57, 67, 76, 79, 81, 89, 102, 103, 110, 121, 123, 171, 192, 195, 231, 236, 254], "ζ = 1/2": [29, 38, 40, 50, 55, 58, 60, 64, 66, 68, 74, 85, 94, 97, 106, 106, 120, 123, 164, 191, 203, 231, 242, 248]}, "(0, 0, ζ)": {"ζ = 0": [0, 0, 0, 46, 46, 56, 66, 71, 71, 74, 88, 88, 93, 93, 102, 102, 123, 125, 166, 184, 184, 223, 223, 274], "ζ = 3/8*": [7, 7, 14, 46, 46, 55, 66, 71, 71, 73, 88, 88, 93, 93, 102, 102, 122, 125, 166, 184, 184, 223, 223, 274], "ζ = 3/4*": [13, 13, 26, 46, 46, 54, 66, 69, 69, 73, 88, 88, 93, 93, 103, 103, 121, 125, 166, 183, 183, 223, 223, 274], "ζ = 9/8*": [18, 18, 35, 46, 46, 53, 65, 68, 68, 73, 87, 87, 93, 93, 103, 103, 120, 125, 166, 183, 183, 224, 224, 274], "ζ = 3/2": [19, 19, 38, 47, 47, 53, 64, 68, 68, 73, 87, 87, 93, 93, 103, 103, 119, 125, 166, 183, 183, 224, 224, 274]}}, "density_of_states": {"bin_width_cm-1": 20, "percent_of_modes": [1, 9, 20, 15, 13, 10, 7, 0, 4, 6, 3, 7, 5, 1]}, "mean_frequency_cm-1": 108, "mean_frequency_by_element_cm-1": {"Sc": 191, "I": 81}, "debye_temperature_of_the_mean_frequency_K": 208, "widest_gap_cm-1": 38, "branch_groups": [{"branches": 16, "range_cm-1": [0, 110], "kinetic_energy_percent": {"I": 94}}, {"branches": 2, "range_cm-1": [119, 125], "kinetic_energy_percent": {"I": 100}}, {"branches": 1, "range_cm-1": [163, 171], "kinetic_energy_percent": {"Sc": 79, "I": 21}}, {"branches": 5, "range_cm-1": [183, 274], "kinetic_energy_percent": {"Sc": 86, "I": 14}}], "zero_point_energy_meV_per_atom": 20.2, "vibrational_free_energy_meV_per_atom": {"50 K": 18, "100 K": 10, "200 K": -21, "298 K": -64, "600 K": -239, "1000 K": -530}, "vibrational_entropy_J_per_K_mol_atoms": {"50 K": 9.9, "100 K": 21.7, "200 K": 36.8, "298 K": 46.3, "600 K": 63.5, "1000 K": 76.2}, "isochoric_heat_capacity_J_per_K_mol_atoms": {"50 K": 13.5, "100 K": 19.9, "200 K": 23.4, "298 K": 24.2, "600 K": 24.8, "1000 K": 24.9}, "isochoric_specific_heat_at_298_K_J_per_g_K": 0.227, "mean_on_site_force_constant_N_per_m": {"Sc": 107, "I": 62}, "rms_displacement_along_one_axis_at_298_K_Å": {"Sc": 0.132, "I": 0.144}, "rms_displacement_along_one_axis_at_0_K_Å": {"Sc": 0.052, "I": 0.046}, "rms_displacement_by_axis_at_298_K_Å": {"Sc": {"c": 0.144, "perpendicular to c": 0.126}, "I": {"c": 0.148, "perpendicular to c": 0.143}}}, "measured": ["Measured: standard entropy 188 J/(mol K) (298.15 K).", "Measured: standard entropy 188 J/(mol K), or 47 J/(K·mol of atoms) (298.15 K)."], "structure": {"cell": {"a": 7.173, "c": 20.402}, "sites": [["Sc", "6c", 0, 0, 0.1664], ["I", "18f", 0.0007, 0.3459, 0.4182]], "relaxed_in": "r²SCAN+rVV10", "starting_structure": "a calculated one from the Materials Cloud three-dimensional crystals database, as copied in the data set Massive Atomic Diversity"}, "ground_state": {"method": "r²SCAN+rVV10", "program": "dft", "energy_above_hull_meV_per_atom": 0, "magnetic_order": "none"}, "notes_on_the_results": {"notes": ["The zone's boundary is listed only where a wave doubles the cell. The softest mode there has 89% of its kinetic energy on I and 11% on Sc, and moves the atoms mostly perpendicular to c."]}, "run_times": {"this_property": ["r²SCAN+rVV10 single point (8 atoms, 128 k-points): 18 s on 4 vCPUs (AMD EPYC).", "r²SCAN+rVV10 single point, 39 runs: from 11 s (8 atoms, 128 k-points) to 38 s (16 atoms, 64 k-points) on 16 vCPUs, summing to 17 min.", "r²SCAN DFPT permittivity and Born charges with their ground state (8 atoms, 4×4×4 k-mesh, further k-points of its own for the field's response): 17 s on 16 vCPUs (AMD EPYC).", "phonopy, phonon spectrum and thermal properties from given force constants (8 atoms): 3 s on 4 vCPUs (AMD EPYC).", "phonopy, phonon density of states from given force constants (8 atoms): 2 s on 4 vCPUs (AMD EPYC).", "phonopy, phonon dispersion from given force constants (8 atoms): 2 s on 4 vCPUs (AMD EPYC).", "Together these used 4.8 vCPU-hours."]}}